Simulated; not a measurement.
{"formula": "NbAu2", "space_group": "P6/mmm", "property": "relaxed structure and ground state", "method": {"name": "rev-vdW-DF2", "program": "VASP 6.6.1", "in_general": "The crystal is relaxed with density functional theory in VASP, a plane-wave PAW code, using rev-vdW-DF2, a nonlocal van der Waals functional, with spin. DFT starts from a learned potential's guess (PET-MAD or PET-OMat) where that lies near the starting structure, and from the starting structure too where the guess goes far. A few collinear magnetic orders are tried wherever a moment survives, and the relaxation keeps the starting symmetry unless such an order lowers it. All this is at 0 K, for perfectly ordered crystals, without zero-point energy, spin–orbit coupling or a Hubbard U. VASP gives the energies, forces and stresses, and our own optimiser moves the atoms and the cell, with the stress corrected for the finite cutoff."}, "values": {"volume_Å3_per_atom": 17.23, "density_g_per_cm3": 15.64, "formation_energy_eV_per_atom": -0.17, "band_gap_eV": 0.0, "magnetic_order": "none"}, "structure": {"cell": {"a": 4.66, "c": 2.748}, "sites": [["Nb", "1a", 0, 0, 0], ["Au", "2d", "1/3", "2/3", 0.5]], "relaxed_in": "rev-vdW-DF2", "starting_structure": "a measured one from the Crystallography Open Database", "before_relaxation": {"space_group": "P6/mmm", "cell": {"a": 4.61, "c": 2.72}, "sites": [["Nb", "1a", 0, 0, 0], ["Au", "2d", "1/3", "2/3", 0.5]]}}, "measured": ["Measured at an unlisted temperature: a = 4.610 Å and c = 2.720 Å (Naturwissenschaften 47, 512, 1960; COD 1510446). The relaxed volume is 3.2% larger."], "notes_on_the_results": {"notes": ["Relaxed NbAu₂: space group P6/mmm, 3 atoms in the primitive cell, 17.23 Å³ per atom, 15.64 g/cm³", "Neighbours: Nb has 2 Nb at 2.75 Å and 12 Au at 3.02 Å. Au has 5 Au (3 at 2.69 and 2 at 2.75 Å) and 6 Nb at 3.02 Å.", "Formation energy: −0.170 eV per atom, from bcc Nb (space group Im-3m) and fcc Au (space group Fm-3m).", "Magnetism: no moments. No lower state came from starting with parallel spins.", "Band gap (rev-vdW-DF2): none, so it is a metal. The density of states at the Fermi level, averaged over about 0.1 eV, is 0.29 per eV per atom."]}, "run_times": {"this_calculation": ["VASP, rev-vdW-DF2 single point, 3 runs (3 atoms, light settings): from 24 s (112 k-points, spin-polarised) to 30 s (588 k-points, spin-polarised) on 16 vCPUs (Intel Xeon), summing to 83 s.", "The learned potential PET-OMat, finite-difference Hessian to precondition DFT's relaxation, 2 runs (3 atoms): 9 to 10 s each on 4 vCPUs (AMD EPYC).", "VASP, rev-vdW-DF2 relaxation, 2 runs (3 atoms): 86 s (539 k-points, 4 steps) and 2.5 min (2,736 k-points, 3 steps) on 16 vCPUs (AMD EPYC).", "VASP, rev-vdW-DF2 single point with band energies (3 atoms, 1,134 k-points, bands at 184 k-points): 48 s on 16 vCPUs (AMD EPYC).", "Together these used 98 vCPU-minutes."]}}